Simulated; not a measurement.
{"formula": "NdP5", "space_group": "P2_1/m", "property": "dielectric response", "method": {"name": "r²SCAN perturbation theory, at 0 K", "program": "our DFT code", "known_error": "In our tests against measurements, in r²SCAN, electronic permittivities of main-group and closed-shell compounds were typically 4% too high (65 crystals), and static ones under 20 were 4% off (85, mostly measured at room temperature), but no tested crystal had 4f in the core without being an oxide."}, "notes": ["The indices and the reflectance, at normal incidence, hold well below the gap and above the vibrations, and the polarisability is by Clausius and Mossotti's relation. A single permittivity is a mean over directions, and the single index and the reflectance follow from the mean electronic permittivity. The principal indices are listed lowest first, and the birefringence is their spread.", "Tensors have x along a and y in the plane of a and b, and a Born tensor is that of the atom at its site's listed position, with a row for each direction of the field. An element's sites are numbered in the structure's order.", "The listed frequencies are harmonic, at Γ and transverse, with each degenerate set given once. Stability away from Γ wasn't calculated.", "The remaining notes are on the crystal's structure and ground state.", "Nd is calculated as trivalent, with its 4f electrons held in the core, so their moment and levels are left out. Its PAW file is pslibrary's, regenerated with an added f projector that was set by agreement with VASP."], "caution": "Some of these results are doubtful; see the notes after them.", "values": {"static_permittivity": 13.5, "electronic_permittivity": 11.2, "ionic_permittivity": 2.28, "refractive_index": 3.35, "principal_refractive_indices": [3.239, 3.344, 3.451], "birefringence": 0.212, "reflectance_below_the_gap": 0.291, "electronic_polarisability_Å3_per_formula_unit": 23.9, "static_permittivity_tensor": [[14.8, 0, -0.5], [0, 13.0, 0], [-0.5, 0, 12.6]], "electronic_permittivity_tensor": [[11.0, 0, -0.7], [0, 11.2, 0], [-0.7, 0, 11.4]], "born_charges_e": [{"site": "Nd", "mean": 2.9, "tensor": [[3.58, 0, 0.13], [0, 2.79, 0], [0.33, 0, 2.34]]}, {"site": "P1", "mean": -1.15, "tensor": [[-1.33, 0, 0.05], [0, -0.98, 0], [0.59, 0, -1.13]]}, {"site": "P2", "mean": -1.21, "tensor": [[-1.06, -0.28, 0.67], [-0.21, -1.5, -0.35], [0.36, -0.06, -1.07]]}, {"site": "P3", "mean": 0.33, "tensor": [[-0.07, 0.59, -0.76], [0.66, 0.6, 0.27], [-0.82, 0.04, 0.46]]}], "infrared_active_frequencies_cm-1": [104, 122, 127, 137, 148, 179, 208, 217, 229, 255, 274, 414, 424, 469, 470], "permittivity_that_each_adds": [0.03, 0.0, 0.75, 0.46, 0.03, 0.16, 0.04, 0.01, 0.47, 0.02, 0.1, 0.06, 0.0, 0.01, 0.15], "other_optical_frequencies_cm-1": [79, 93, 126, 139, 199, 222, 252, 269, 291, 304, 396, 434, 439, 446, 459, 465, 475, 501], "highest_polar_longitudinal_frequency_cm-1": 479}, "structure": {"cell": {"a": 5.06, "b": 9.58, "c": 5.471, "beta": 102.19}, "sites": [["Nd", "2e", 0.0084, 0.25, 0.3491], ["P", "2e", 0.2924, 0.25, 0.9011], ["P", "4f", 0.2946, 0.5303, 0.4014], ["P", "4f", 0.3858, 0.5901, 0.0481]], "relaxed_in": "r²SCAN", "starting_structure": "a calculated one from the Materials Project"}, "ground_state": {"method": "r²SCAN", "program": "our DFT code", "energy_above_hull_meV_per_atom": 0, "magnetic_order_without_4f_moments": "none"}, "notes_on_the_results": {"notes": ["The k-mesh may be coarse for the vibrations. It wasn't refined further, since a small error in their forces would change the static permittivity by under 4%.", "The least direct gap is only 1.03 eV in r²SCAN, whose gaps are usually too narrow, so the electronic permittivity and the figures that grow with it may be too large. In our tests r²SCAN's ε∞ was 7% above measurement in GaAs, but 29% in Cu₂O, whose band edge has d states.", "Of the 2.28 that the ions add to the mean permittivity, 0.75 comes from the vibration at 127 cm⁻¹ (kinetic energy 61% P and 39% Nd), 0.47 from that at 229 cm⁻¹ (81% P and 19% Nd) and 0.46 from that at 137 cm⁻¹ (72% P and 28% Nd). The polar vibrations' mean frequency, weighted by what each adds and taken over inverse squares, is 158 cm⁻¹.", "The lowest optical vibration's kinetic energy is 95% Nd, and the highest one's 100% P.", "With so narrow a gap the electronic permittivity can be far off.", "The structure's symmetry forbids piezoelectricity.", "The remaining notes are on the crystal's structure and ground state.", "In r²SCAN, a gap as narrow as this crystal's is often half the real one, or less."]}, "run_times": {"this_property": ["Our DFT code, r²SCAN DFPT Γ-point phonons, permittivity and Born charges with their ground state (12 atoms, 84 k-points, 128-point k-mesh for the field's response in a reduced basis, 1,536-point k-mesh for the sum of the electric susceptibility): 3.7 min on 16 vCPUs (AMD EPYC)."]}}